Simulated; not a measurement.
{"material": "PtGe₂ on CdSe(000-1)", "family": "semiconductors under one contact", "design": {"semiconductor": "CdSe", "face": "(000-1)", "contact": "PtGe2"}, "name": "PtGe₂ on CdSe(000-1)", "semiconductor": "CdSe", "semiconductor_face": "(000-1)", "contact": "PtGe2", "contact_structure": "CaCl₂ type", "contact_space_group": "Pnnm", "spin": "none, so any magnetic order is left out", "terminating_element": null, "segregated_element": null, "method": "Periodic cells of alternating semiconductor and contact, each with two interfaces and its own orientation of the contact, which takes the strain. The learned potential PET-MAD chose each cell's endings and arrangement. Our DFT code then relaxed all but the semiconductor's middle in r²SCAN (PAW, 480 eV). A barrier joins r²SCAN's Fermi level to the bulk's HSE06 band edges through the electrostatic potential in that middle, with spin–orbit coupling in the valence edge. It is the named face's, and the interface energy is the mean of that face's and the opposite one's. The interface energy is against the bulk semiconductor and the strained contact, whose strain energy is the learned potential's, at the chemical potentials given, which are in the middle of any range that is left free, and against the pure element for any added atoms. That with no reservoir has each cell at the potentials that favour it least, of those that the two crystals allow. A relaxation has settled once its forces are under 0.12 eV/Å and the next step promises under 0.03 eV, or once they are under 0.35 eV/Å and two steps have gained under 0.03 eV.", "check_against_measurements": {"summary": "The calculated electron barriers were compared with 84 published values, for cleanly laid metals and a few silicides on 16 semiconductors, and their difference between two semiconductors under one contact was 0.42 eV off (root mean square), or 0.38 eV without two partly finished cases. Diamond, SiC, GaN and ZnO were then set aside, as their barriers had been 0.6 to 1.2 eV off in separate checks of changing the contact, and on the other eleven it was 0.30 eV off, against 0.58 eV for predicting none, with barriers that were 0.16 eV too low on average, and nearly 0.4 eV on ZnS, ZnTe and CdTe. The difference between two contacts on one III–V crystal was worse than predicting none, and so was that between two nitrides or other such compounds on Si or Ge. On Ge, counting a later comparison, six of the seven contacts that were calculated under 0.35 eV measure 0.49 to 0.60. The ordered alloys, InAs, GaSb, AlSb, AlP, BP, BAs, BeTe, CdSe, the polar faces of CdS, compound contacts on any of these but Si and Ge, hole barriers, interface energies and the effect of changing the face are unchecked.", "properties": {"electron barrier": {"bar": "missed, with an error in a change of 0.42 eV, against a bar of 0.40 and 1.50 for predicting no change, once two partly finished cases are counted", "least_change_taken_as_resolved": "0.45 eV"}}, "failed": {"a barrier's change between two contacts on one III–V crystal": "an error in a change of 0.22 eV, against a bar of 0.40 and 0.17 for predicting no change", "a barrier's change between two nitrides or other such compounds on Si or Ge": "an error in a change of 0.36 eV, against a bar of 0.40 and 0.26 for predicting no change"}}, "notes": ["on this polar face the barrier is rough, as the potential's slope in the semiconductor's middle is followed in a straight line to the face", "every interface is clean and at 0 K; the search lets the outer 3 to 4 Å of each crystal mix, which for a reactive metal can take up most or all of the contact, as that may be only 11 Å thick", "the search is short and can miss the lowest arrangement, and the barriers have no image lowering or band bending", "the k-mesh is shifted to leave out the zone's centre, so states at a band's very edge aren't sampled; a negative barrier means that the Fermi level lies in the band, and its size is rough", "VASP supplied the band edges' small steps from the k-mesh to the true extrema, and the spin–orbit shift", "the search could add or remove outer atoms, so the element that meets the contact needn't be the one that usually ends this face"], "caution": "Some of these results are doubtful; see the notes after them.", "electron_barrier_eV": 0.17, "hole_barrier_eV": 1.24, "hse06_band_gap_eV": 1.41, "interface_energy_J_per_m2": 0.92, "interface_energy_with_no_reservoir_J_per_m2": 1.2, "values_are": "means over the cells", "cells_without_a_result": 0, "barrier_standard_error_eV": 0.19, "barrier_standard_error_is": "from these cells' scatter", "chemical_potentials_against_the_elements_eV": {"Cd": -0.76, "Se": -0.76, "Pt": -0.49, "Ge": -0.24}, "cells": [{"contact_face": "(100)", "contact_strains_percent": [6.3, 0.0], "area_angstrom2": 98.1, "formula": "Cd42Ge53Pt29Se48", "electron_barrier_eV": -0.02, "hole_barrier_eV": 1.43, "interface_energy_J_per_m2": 0.85, "rough_electron_barrier_at_the_opposite_face_eV": 0.34, "k_mesh": [4, 2, 1], "largest_force_eV_per_angstrom": 0.066, "relaxation_settled": true, "thickest_mixed_layer_angstrom": 0.0, "contact_atoms": 82, "contact_atoms_over_3.6_angstrom_from_the_semiconductors": 63, "structure_from_the_learned_potential": {"lattice_angstrom": [[-4.346, 7.528, 0.0], [-8.692, -7.528, 0.0], [-0.839, -6.502, 42.06]], "species": ["Ge", "Ge", "Ge", "Ge", "Ge", "Ge", "Ge", "Ge", "Ge", "Ge", "Pt", "Pt", "Pt", "Pt", "Pt", "Ge", "Ge", "Ge", "Se", "Se", "Se", "Se", "Se", "Se", "Cd", "Cd", "Cd", "Cd", "Cd", "Cd", "Se", "Se", "Se", "Se", "Se", "Se", "Cd", "Cd", "Cd", "Cd", "Cd", "Cd", "Se", "Se", "Se", "Se", "Se", "Se", "Cd", "Cd", "Cd", "Cd", "Cd", "Cd", "Se", "Se", "Se", "Se", "Se", "Se", "Cd", "Cd", "Cd", "Cd", "Cd", "Cd", "Se", "Se", "Se", "Se", "Se", "Se", "Cd", "Cd", "Cd", "Cd", "Cd", "Cd", "Se", "Se", "Se", "Se", "Se", "Se", "Cd", "Cd", "Cd", "Cd", "Cd", "Cd", "Se", "Se", "Se", "Se", "Se", "Se", "Cd", "Cd", "Cd", "Cd", "Cd", "Cd", "Se", "Se", "Se", "Se", "Se", "Se", "Pt", "Pt", "Pt", "Pt", "Ge", "Ge", "Ge", "Ge", "Ge", "Ge", "Ge", "Ge", "Ge", "Ge", "Pt", "Pt", "Pt", "Pt", "Pt", "Ge", "Ge", "Ge", "Ge", "Ge", "Ge", "Ge", "Ge", "Ge", "Ge", "Pt", "Pt", "Pt", "Pt", "Pt", "Ge", "Ge", "Ge", "Ge", "Ge", "Ge", "Ge", "Ge", "Ge", "Ge", "Pt", "Pt", "Pt", "Pt", "Pt", "Ge", "Ge", "Ge", "Ge", "Ge", "Ge", "Ge", "Ge", "Ge", "Ge", "Pt", "Pt", "Pt", "Pt", "Pt"], "cartesian_positions_angstrom": [[-4.858, 1.588, -15.472], [-11.772, 0.18, -15.507], [-6.648, -4.395, -15.413], [-4.014, 4.551, -15.306], [-5.751, -1.426, -15.334], [-1.578, 2.391, -14.579], [-9.382, -2.073, -14.6], [-8.454, 0.873, -14.633], [-7.586, 3.93, -14.478], [-2.222, -0.651, -14.506], [-11.578, -1.483, -13.766], [-4.497, -0.061, -13.703], [-3.794, 2.849, -13.602], [-10.669, 1.394, -13.678], [-5.519, -3.16, -13.608], [-6.646, 0.801, -12.958], [-8.628, -5.933, -12.919], [-7.754, -2.547, -12.759], [-6.083, 3.242, -12.458], [-4.922, 6.763, -12.467], [-3.388, 1.042, -11.727], [-9.495, 2.686, -11.758], [-8.883, -4.183, -11.226], [-7.291, -0.727, -11.162], [-6.476, -3.879, -9.61], [-4.588, 0.02, -9.58], [-8.744, 0.041, -8.995], [-6.657, 3.762, -9.681], [-10.709, -3.818, -9.033], [-8.802, -7.66, -8.966], [-10.972, 1.219, -8.417], [-4.368, -2.46, -8.582], [-8.546, -2.511, -8.322], [-6.549, 1.409, -8.415], [-4.378, 4.834, -8.551], [-2.28, 1.169, -8.388], [-10.865, 1.255, -5.757], [-4.346, -2.509, -5.757], [-8.692, -2.509, -5.757], [-6.519, 1.255, -5.757], [-4.346, 5.018, -5.757], [-2.173, 1.255, -5.757], [-8.692, 0.0, -4.877], [-6.519, 3.764, -4.877], [-6.519, -3.764, -4.877], [-4.346, 0.0, -4.877], [-10.865, -3.764, -4.877], [0.0, 0.0, -4.877], [-8.692, 0.0, -2.212], [-6.519, 3.764, -2.212], [-6.519, -3.764, -2.212], [-4.346, 0.0, -2.212], [-10.865, -3.764, -2.212], [0.0, 0.0, -2.212], [-10.865, 1.255, -1.332], [-4.346, -2.509, -1.332], [-8.692, -2.509, -1.332], [-6.519, 1.255, -1.332], [-4.346, 5.018, -1.332], [-2.173, 1.255, -1.332], [-10.865, 1.255, 1.332], [-4.346, -2.509, 1.332], [-8.692, -2.509, 1.332], [-6.519, 1.255, 1.332], [-4.346, 5.018, 1.332], [-2.173, 1.255, 1.332], [-8.692, 0.0, 2.212], [-6.519, 3.764, 2.212], [-6.519, -3.764, 2.212], [-4.346, 0.0, 2.212], [-10.865, -3.764, 2.212], [0.0, 0.0, 2.212], [-8.692, 0.0, 4.877], [-6.519, 3.764, 4.877], [-6.519, -3.764, 4.877], [-4.346, 0.0, 4.877], [-10.865, -3.764, 4.877], [0.0, 0.0, 4.877], [-10.865, 1.255, 5.757], [-4.346, -2.509, 5.757], [-8.692, -2.509, 5.757], [-6.519, 1.255, 5.757], [-4.346, 5.018, 5.757], [-2.173, 1.255, 5.757], [-10.878, 1.311, 8.393], [-4.341, -2.533, 8.386], [-8.692, -2.561, 8.41], [-6.52, 1.268, 8.428], [-4.342, 4.968, 8.432], [-2.177, 1.278, 8.388], [-8.734, -0.019, 9.18], [-8.697, -7.518, 9.24], [-6.544, 3.768, 9.326], [-4.317, -0.022, 9.259], [-6.503, -3.746, 9.369], [-10.844, -3.795, 9.391], [-8.941, -0.006, 11.798], [-8.698, -7.407, 11.836], [-4.225, -0.167, 11.885], [-6.563, 3.676, 12.02], [-6.514, -3.728, 12.037], [-2.119, 3.572, 12.079], [-6.55, 1.053, 12.39], [-4.317, 5.024, 12.493], [-8.72, -2.447, 12.846], [-10.929, 1.295, 12.994], [-4.326, -2.523, 13.109], [-2.248, 1.148, 13.204], [-5.176, 4.692, 14.805], [-6.467, 1.733, 14.799], [-0.3, 0.357, 14.756], [-7.394, -1.588, 14.84], [-8.84, 2.379, 15.358], [-5.135, -1.973, 15.6], [-4.235, 1.156, 15.583], [-3.227, 4.169, 16.062], [-11.249, -0.05, 15.806], [-9.197, -5.423, 16.442], [-1.417, -1.097, 16.39], [-7.431, 0.197, 16.481], [-6.449, 3.459, 16.53], [-8.42, -2.989, 16.498], [-3.704, -0.646, 17.244], [-10.523, -1.854, 17.338], [-9.68, 1.009, 17.35], [-2.844, 2.183, 17.395], [-4.448, -3.575, 17.389], [-5.033, 2.915, 18.475], [-4.178, 6.117, 18.323], [-5.875, -0.084, 18.387], [-7.649, -6.022, 18.334], [-6.74, -3.096, 18.35], [-8.488, 2.241, 19.223], [-3.266, -2.256, 19.2], [-9.331, -0.706, 19.226], [-2.457, 0.61, 19.254], [-10.273, -3.777, 19.066], [-6.263, 1.588, 20.215], [-5.327, 4.773, 20.124], [-7.11, -1.364, 20.165], [-0.162, 0.198, 20.207], [-7.999, -4.339, 20.153], [-4.004, 1.092, 21.191], [-3.089, 4.181, 21.066], [-4.86, -1.898, 21.111], [-10.948, -0.338, 21.133], [-5.752, -4.91, 21.126], [-6.58, 3.408, 21.923], [-1.375, -1.14, 22.011], [-7.478, 0.316, 22.029], [-9.204, -5.61, 21.999], [-8.346, -2.642, 21.982], [-2.762, 2.501, 22.918], [-10.583, -2.069, 22.928], [-3.645, -0.651, 22.969], [-9.723, 0.912, 22.974], [-4.498, -3.603, 22.911], [-5.036, 3.019, 23.88], [-4.143, 5.961, 23.918], [-5.892, -0.095, 23.941], [-7.629, -6.024, 23.933], [-6.741, -3.016, 23.89], [-8.442, 2.218, 24.708], [-3.327, -2.326, 24.787], [-9.372, -0.8, 24.789], [-2.374, 0.718, 24.658], [-10.215, -3.766, 24.744], [-6.221, 1.68, 25.696], [-5.419, 4.682, 25.761], [-7.087, -1.382, 25.811], [-0.151, 0.153, 25.698], [-7.963, -4.273, 25.739]]}, "structure_relaxed_in_r2scan": {"lattice_angstrom": [[-4.346, 7.528, 0.0], [-8.692, -7.528, 0.0], [-0.867, -6.505, 42.084]], "species": ["Ge", "Ge", "Ge", "Ge", "Ge", "Ge", "Ge", "Ge", "Ge", "Ge", "Pt", "Pt", "Pt", "Pt", "Pt", "Ge", "Ge", "Ge", "Se", "Se", "Se", "Se", "Se", "Se", "Cd", "Cd", "Cd", "Cd", "Cd", "Cd", "Se", "Se", "Se", "Se", "Se", "Se", "Cd", "Cd", "Cd", "Cd", "Cd", "Cd", "Se", "Se", "Se", "Se", "Se", "Se", "Cd", "Cd", "Cd", "Cd", "Cd", "Cd", "Se", "Se", "Se", "Se", "Se", "Se", "Cd", "Cd", "Cd", "Cd", "Cd", "Cd", "Se", "Se", "Se", "Se", "Se", "Se", "Cd", "Cd", "Cd", "Cd", "Cd", "Cd", "Se", "Se", "Se", "Se", "Se", "Se", "Cd", "Cd", "Cd", "Cd", "Cd", "Cd", "Se", "Se", "Se", "Se", "Se", "Se", "Cd", "Cd", "Cd", "Cd", "Cd", "Cd", "Se", "Se", "Se", "Se", "Se", "Se", "Pt", "Pt", "Pt", "Pt", "Ge", "Ge", "Ge", "Ge", "Ge", "Ge", "Ge", "Ge", "Ge", "Ge", "Pt", "Pt", "Pt", "Pt", "Pt", "Ge", "Ge", "Ge", "Ge", "Ge", "Ge", "Ge", "Ge", "Ge", "Ge", "Pt", "Pt", "Pt", "Pt", "Pt", "Ge", "Ge", "Ge", "Ge", "Ge", "Ge", "Ge", "Ge", "Ge", "Ge", "Pt", "Pt", "Pt", "Pt", "Pt", "Ge", "Ge", "Ge", "Ge", "Ge", "Ge", "Ge", "Ge", "Ge", "Ge", "Pt", "Pt", "Pt", "Pt", "Pt"], "cartesian_positions_angstrom": [[-4.837, 1.579, -15.48], [-11.731, 0.18, -15.483], [-6.649, -4.361, -15.426], [-3.969, 4.578, -15.219], [-5.722, -1.429, -15.299], [-1.563, 2.364, -14.561], [-9.388, -2.07, -14.57], [-8.438, 0.881, -14.63], [-7.57, 3.891, -14.444], [-2.276, -0.639, -14.576], [-11.534, -1.433, -13.686], [-4.488, -0.04, -13.689], [-3.782, 2.803, -13.598], [-10.644, 1.467, -13.692], [-5.512, -3.186, -13.598], [-6.648, 0.802, -12.935], [-8.598, -5.872, -12.889], [-7.75, -2.541, -12.757], [-6.065, 3.2, -12.431], [-4.777, 6.89, -12.223], [-3.408, 1.009, -11.68], [-9.494, 2.68, -11.703], [-8.928, -4.135, -11.223], [-7.283, -0.74, -11.142], [-6.54, -3.89, -9.577], [-4.568, 0.048, -9.485], [-8.803, 0.064, -9.038], [-6.673, 3.77, -9.593], [-10.767, -3.846, -9.012], [-8.817, -7.69, -9.368], [-11.048, 1.182, -8.424], [-4.408, -2.464, -8.54], [-8.61, -2.492, -8.308], [-6.592, 1.398, -8.389], [-4.392, 4.861, -8.527], [-2.22, 1.134, -8.386], [-10.865, 1.255, -5.757], [-4.346, -2.509, -5.757], [-8.692, -2.509, -5.757], [-6.519, 1.255, -5.757], [-4.346, 5.018, -5.757], [-2.173, 1.255, -5.757], [-8.692, 0.0, -4.877], [-6.519, 3.764, -4.877], [-6.519, -3.764, -4.877], [-4.346, 0.0, -4.877], [-10.865, -3.764, -4.877], [0.0, 0.0, -4.877], [-8.692, 0.0, -2.212], [-6.519, 3.764, -2.212], [-6.519, -3.764, -2.212], [-4.346, 0.0, -2.212], [-10.865, -3.764, -2.212], [0.0, 0.0, -2.212], [-10.865, 1.255, -1.332], [-4.346, -2.509, -1.332], [-8.692, -2.509, -1.332], [-6.519, 1.255, -1.332], [-4.346, 5.018, -1.332], [-2.173, 1.255, -1.332], [-10.865, 1.255, 1.332], [-4.346, -2.509, 1.332], [-8.692, -2.509, 1.332], [-6.519, 1.255, 1.332], [-4.346, 5.018, 1.332], [-2.173, 1.255, 1.332], [-8.692, 0.0, 2.212], [-6.519, 3.764, 2.212], [-6.519, -3.764, 2.212], [-4.346, 0.0, 2.212], [-10.865, -3.764, 2.212], [0.0, 0.0, 2.212], [-8.692, 0.0, 4.877], [-6.519, 3.764, 4.877], [-6.519, -3.764, 4.877], [-4.346, 0.0, 4.877], [-10.865, -3.764, 4.877], [0.0, 0.0, 4.877], [-10.865, 1.255, 5.757], [-4.346, -2.509, 5.757], [-8.692, -2.509, 5.757], [-6.519, 1.255, 5.757], [-4.346, 5.018, 5.757], [-2.173, 1.255, 5.757], [-10.862, 1.328, 8.399], [-4.345, -2.514, 8.389], [-8.687, -2.547, 8.417], [-6.497, 1.267, 8.433], [-4.299, 4.992, 8.433], [-2.153, 1.29, 8.393], [-8.714, -0.002, 9.162], [-8.673, -7.509, 9.235], [-6.518, 3.79, 9.265], [-4.296, -0.008, 9.245], [-6.496, -3.73, 9.36], [-10.83, -3.787, 9.395], [-8.874, 0.044, 11.791], [-8.64, -7.38, 11.846], [-4.196, -0.138, 11.882], [-6.543, 3.765, 11.94], [-6.465, -3.686, 12.042], [-2.081, 3.609, 12.1], [-6.488, 1.151, 12.342], [-4.286, 5.055, 12.557], [-8.677, -2.398, 12.829], [-10.857, 1.336, 12.95], [-4.282, -2.49, 13.086], [-2.192, 1.158, 13.129], [-5.224, 4.691, 14.852], [-6.478, 1.681, 14.789], [-0.303, 0.348, 14.77], [-7.376, -1.592, 14.849], [-8.827, 2.324, 15.408], [-5.134, -1.952, 15.674], [-4.245, 1.143, 15.592], [-3.223, 4.158, 16.042], [-11.229, -0.083, 15.766], [-9.205, -5.425, 16.46], [-1.414, -1.071, 16.438], [-7.422, 0.176, 16.516], [-6.464, 3.416, 16.544], [-8.443, -2.992, 16.515], [-3.711, -0.618, 17.292], [-10.55, -1.869, 17.343], [-9.693, 0.971, 17.373], [-2.853, 2.191, 17.423], [-4.464, -3.615, 17.406], [-5.056, 2.905, 18.492], [-4.178, 6.118, 18.331], [-5.898, -0.105, 18.41], [-7.652, -6.03, 18.342], [-6.745, -3.126, 18.346], [-8.522, 2.209, 19.267], [-3.294, -2.281, 19.212], [-9.37, -0.728, 19.253], [-2.492, 0.619, 19.296], [-10.308, -3.775, 19.098], [-6.288, 1.562, 20.225], [-5.336, 4.794, 20.12], [-7.125, -1.42, 20.159], [-0.178, 0.217, 20.209], [-8.006, -4.359, 20.181], [-4.025, 1.109, 21.249], [-3.105, 4.192, 21.097], [-4.866, -1.926, 21.125], [-10.971, -0.366, 21.15], [-5.752, -4.93, 21.188], [-6.575, 3.402, 21.923], [-1.382, -1.137, 22.024], [-7.478, 0.27, 22.04], [-9.203, -5.607, 22.033], [-8.342, -2.652, 22.013], [-2.769, 2.533, 22.949], [-10.598, -2.067, 22.957], [-3.668, -0.673, 22.977], [-9.747, 0.854, 22.998], [-4.512, -3.604, 22.954], [-5.068, 3.021, 23.906], [-4.187, 5.952, 23.933], [-5.913, -0.105, 23.964], [-7.663, -6.043, 23.973], [-6.78, -3.018, 23.923], [-8.452, 2.187, 24.71], [-3.369, -2.301, 24.837], [-9.398, -0.819, 24.852], [-2.4, 0.705, 24.676], [-10.225, -3.769, 24.785], [-6.224, 1.665, 25.713], [-5.459, 4.692, 25.805], [-7.094, -1.393, 25.866], [-0.171, 0.116, 25.739], [-7.972, -4.279, 25.775]]}}, {"contact_face": "(010)", "contact_strains_percent": [1.0, -5.3], "area_angstrom2": 98.1, "formula": "Cd48Ge55Pt30Se48", "electron_barrier_eV": 0.36, "hole_barrier_eV": 1.06, "interface_energy_J_per_m2": 0.98, "rough_electron_barrier_at_the_opposite_face_eV": 0.17, "k_mesh": [4, 2, 1], "largest_force_eV_per_angstrom": 0.063, "relaxation_settled": true, "thickest_mixed_layer_angstrom": 0.0, "contact_atoms": 85, "contact_atoms_over_3.6_angstrom_from_the_semiconductors": 62, "structure_from_the_learned_potential": {"lattice_angstrom": [[-4.346, 7.528, 0.0], [-8.692, -7.528, 0.0], [2.083, -2.727, 43.724]], "species": ["Ge", "Ge", "Ge", "Ge", "Ge", "Ge", "Ge", "Ge", "Ge", "Ge", "Ge", "Pt", "Pt", "Pt", "Pt", "Pt", "Pt", "Ge", "Ge", "Ge", "Ge", "Ge", "Cd", "Cd", "Cd", "Cd", "Cd", "Cd", "Se", "Se", "Se", "Se", "Se", "Se", "Cd", "Cd", "Cd", "Cd", "Cd", "Cd", "Se", "Se", "Se", "Se", "Se", "Se", "Cd", "Cd", "Cd", "Cd", "Cd", "Cd", "Se", "Se", "Se", "Se", "Se", "Se", "Cd", "Cd", "Cd", "Cd", "Cd", "Cd", "Se", "Se", "Se", "Se", "Se", "Se", "Cd", "Cd", "Cd", "Cd", "Cd", "Cd", "Se", "Se", "Se", "Se", "Se", "Se", "Cd", "Cd", "Cd", "Cd", "Cd", "Cd", "Se", "Se", "Se", "Se", "Se", "Se", "Cd", "Cd", "Cd", "Cd", "Cd", "Cd", "Se", "Se", "Se", "Se", "Se", "Se", "Cd", "Cd", "Cd", "Cd", "Cd", "Se", "Se", "Se", "Se", "Se", "Se", "Cd", "Ge", "Ge", "Ge", "Ge", "Pt", "Pt", "Pt", "Pt", "Pt", "Pt", "Ge", "Ge", "Ge", "Ge", "Ge", "Ge", "Ge", "Ge", "Ge", "Ge", "Ge", "Pt", "Pt", "Pt", "Pt", "Pt", "Pt", "Ge", "Ge", "Ge", "Ge", "Ge", "Ge", "Ge", "Ge", "Ge", "Ge", "Ge", "Ge", "Pt", "Pt", "Pt", "Pt", "Pt", "Pt", "Ge", "Ge", "Ge", "Ge", "Ge", "Ge", "Ge", "Ge", "Ge", "Ge", "Ge", "Ge", "Pt", "Pt", "Pt", "Pt", "Pt", "Pt"], "cartesian_positions_angstrom": [[-10.555, -3.564, -17.892], [-9.081, -6.072, -17.827], [-11.992, -0.972, -17.82], [-8.391, 3.877, -17.91], [-5.52, -1.155, -17.909], [-6.942, 1.4, -17.845], [-9.985, 2.175, -16.499], [-8.448, -1.162, -16.38], [-3.75, 1.445, -16.272], [-5.15, 3.923, -16.276], [-2.248, -1.059, -16.275], [-7.001, -3.214, -16.242], [-4.459, -2.16, -15.824], [-2.717, 3.623, -15.594], [-4.188, 6.115, -15.525], [-1.317, 1.122, -15.524], [-7.82, 1.108, -15.517], [-5.566, 0.031, -15.227], [-8.866, -4.201, -15.143], [-10.472, -1.654, -15.011], [-7.345, 3.482, -15.076], [-12.34, 0.601, -14.083], [-9.925, 1.549, -13.587], [-2.395, 1.339, -12.994], [-4.438, 4.94, -12.99], [-4.552, -2.323, -13.051], [-8.723, -2.691, -12.785], [-6.768, 1.154, -12.778], [-6.675, 3.768, -12.119], [-6.445, -3.868, -12.043], [-4.486, 0.088, -11.97], [-0.324, -0.101, -11.896], [-2.33, 3.742, -11.861], [-8.827, -0.202, -11.846], [-6.455, -3.775, -9.38], [-6.534, 3.801, -9.393], [-4.364, 0.027, -9.284], [-2.201, 3.758, -9.216], [-12.98, 0.045, -9.241], [-8.678, -0.049, -9.199], [-10.829, 1.277, -8.405], [-4.339, -2.487, -8.442], [-8.653, -2.577, -8.423], [-6.528, 1.306, -8.441], [-4.384, 5.041, -8.432], [-2.174, 1.236, -8.412], [-10.865, 1.255, -5.757], [-4.346, -2.509, -5.757], [-8.692, -2.509, -5.757], [-6.519, 1.255, -5.757], [-4.346, 5.018, -5.757], [-2.173, 1.255, -5.757], [-8.692, 0.0, -4.877], [-6.519, 3.764, -4.877], [-6.519, -3.764, -4.877], [-4.346, 0.0, -4.877], [-10.865, -3.764, -4.877], [0.0, 0.0, -4.877], [-8.692, 0.0, -2.212], [-6.519, 3.764, -2.212], [-6.519, -3.764, -2.212], [-4.346, 0.0, -2.212], [-10.865, -3.764, -2.212], [0.0, 0.0, -2.212], [-10.865, 1.255, -1.332], [-4.346, -2.509, -1.332], [-8.692, -2.509, -1.332], [-6.519, 1.255, -1.332], [-4.346, 5.018, -1.332], [-2.173, 1.255, -1.332], [-10.865, 1.255, 1.332], [-4.346, -2.509, 1.332], [-8.692, -2.509, 1.332], [-6.519, 1.255, 1.332], [-4.346, 5.018, 1.332], [-2.173, 1.255, 1.332], [-8.692, 0.0, 2.212], [-6.519, 3.764, 2.212], [-6.519, -3.764, 2.212], [-4.346, 0.0, 2.212], [-10.865, -3.764, 2.212], [0.0, 0.0, 2.212], [-8.692, 0.0, 4.877], [-6.519, 3.764, 4.877], [-6.519, -3.764, 4.877], [-4.346, 0.0, 4.877], [-10.865, -3.764, 4.877], [0.0, 0.0, 4.877], [-10.865, 1.255, 5.757], [-4.346, -2.509, 5.757], [-8.692, -2.509, 5.757], [-6.519, 1.255, 5.757], [-4.346, 5.018, 5.757], [-2.173, 1.255, 5.757], [-11.052, 1.15, 8.406], [-4.329, -2.511, 8.398], [-8.694, -2.562, 8.401], [-6.462, 1.303, 8.396], [-4.338, 5.156, 8.439], [-2.03, 1.153, 8.429], [-8.694, 0.01, 9.046], [-6.5, -3.807, 9.218], [-10.875, -3.802, 9.251], [-13.043, -0.023, 9.59], [-4.333, -0.008, 9.308], [-6.516, 3.786, 9.353], [-8.553, -0.003, 11.607], [-6.474, -3.717, 11.823], [-2.14, 3.671, 11.877], [-4.402, -0.111, 11.94], [-6.668, 3.741, 11.999], [-2.113, 1.115, 12.687], [-4.344, 4.89, 12.749], [-10.663, 1.264, 12.691], [-8.645, -2.444, 12.715], [-6.558, 1.207, 12.87], [-4.482, -2.549, 13.14], [-12.802, -0.054, 13.614], [-9.776, 1.404, 15.033], [-2.542, 1.091, 15.135], [-8.015, -1.584, 15.021], [-4.339, 4.465, 15.199], [-7.261, 0.849, 15.362], [-5.619, -1.711, 15.582], [-8.508, 3.444, 15.605], [-2.068, 3.482, 15.731], [-1.06, -0.826, 15.984], [-11.562, 0.299, 16.153], [-4.784, 0.556, 16.235], [-6.116, 3.003, 16.253], [-3.227, -1.939, 16.369], [-10.096, -1.722, 16.334], [-8.604, -5.159, 16.508], [-7.979, 0.533, 17.737], [-6.543, -2.024, 17.825], [-9.426, 3.066, 17.839], [-1.496, 0.674, 17.993], [-4.356, 5.657, 17.993], [-2.943, 3.119, 17.953], [-10.338, 0.902, 18.679], [-5.36, 3.414, 18.657], [-8.947, -1.61, 18.63], [-3.944, 0.908, 18.65], [-7.536, -4.182, 18.646], [-2.442, -1.574, 18.744], [-11.297, -1.22, 19.599], [-6.336, 1.252, 19.46], [-9.88, -3.735, 19.563], [-4.871, -1.256, 19.508], [-8.389, -6.309, 19.617], [-7.743, 3.79, 19.514], [-9.553, 1.255, 21.004], [-4.5, 3.755, 21.015], [-8.106, -1.282, 20.997], [-3.061, 1.249, 21.012], [-6.681, -3.765, 20.999], [-1.587, -1.256, 21.066], [-7.15, 0.899, 21.806], [-2.082, 3.4, 21.874], [-5.697, -1.606, 21.85], [-0.629, 0.899, 21.913], [-8.597, 3.422, 21.832], [-3.516, 5.898, 21.898], [-11.25, 0.537, 22.696], [-6.181, 3.046, 22.688], [-9.777, -1.975, 22.725], [-4.734, 0.546, 22.698], [-8.362, -4.454, 22.711], [-3.288, -1.97, 22.711], [-8.048, 0.58, 24.115], [-2.911, 3.047, 24.23], [-6.556, -1.976, 24.179], [-1.512, 0.516, 24.21], [-9.493, 3.034, 24.134], [-4.367, 5.54, 24.233], [-10.441, 0.9, 24.997], [-5.327, 3.382, 25.031], [-8.917, -1.554, 25.07], [-3.874, 0.871, 25.046], [-7.518, -4.104, 25.053], [-2.434, -1.641, 25.047]]}, "structure_relaxed_in_r2scan": {"lattice_angstrom": [[-4.346, 7.528, 0.0], [-8.692, -7.528, 0.0], [2.129, -2.722, 43.685]], "species": ["Ge", "Ge", "Ge", "Ge", "Ge", "Ge", "Ge", "Ge", "Ge", "Ge", "Ge", "Pt", "Pt", "Pt", "Pt", "Pt", "Pt", "Ge", "Ge", "Ge", "Ge", "Ge", "Cd", "Cd", "Cd", "Cd", "Cd", "Cd", "Se", "Se", "Se", "Se", "Se", "Se", "Cd", "Cd", "Cd", "Cd", "Cd", "Cd", "Se", "Se", "Se", "Se", "Se", "Se", "Cd", "Cd", "Cd", "Cd", "Cd", "Cd", "Se", "Se", "Se", "Se", "Se", "Se", "Cd", "Cd", "Cd", "Cd", "Cd", "Cd", "Se", "Se", "Se", "Se", "Se", "Se", "Cd", "Cd", "Cd", "Cd", "Cd", "Cd", "Se", "Se", "Se", "Se", "Se", "Se", "Cd", "Cd", "Cd", "Cd", "Cd", "Cd", "Se", "Se", "Se", "Se", "Se", "Se", "Cd", "Cd", "Cd", "Cd", "Cd", "Cd", "Se", "Se", "Se", "Se", "Se", "Se", "Cd", "Cd", "Cd", "Cd", "Cd", "Se", "Se", "Se", "Se", "Se", "Se", "Cd", "Ge", "Ge", "Ge", "Ge", "Pt", "Pt", "Pt", "Pt", "Pt", "Pt", "Ge", "Ge", "Ge", "Ge", "Ge", "Ge", "Ge", "Ge", "Ge", "Ge", "Ge", "Pt", "Pt", "Pt", "Pt", "Pt", "Pt", "Ge", "Ge", "Ge", "Ge", "Ge", "Ge", "Ge", "Ge", "Ge", "Ge", "Ge", "Ge", "Pt", "Pt", "Pt", "Pt", "Pt", "Pt", "Ge", "Ge", "Ge", "Ge", "Ge", "Ge", "Ge", "Ge", "Ge", "Ge", "Ge", "Ge", "Pt", "Pt", "Pt", "Pt", "Pt", "Pt"], "cartesian_positions_angstrom": [[-10.581, -3.58, -17.916], [-9.084, -6.039, -17.803], [-12.046, -0.923, -17.858], [-8.433, 3.946, -17.92], [-5.528, -1.18, -17.921], [-7.008, 1.418, -17.854], [-10.01, 2.193, -16.517], [-8.412, -1.158, -16.382], [-3.818, 1.402, -16.232], [-5.145, 3.968, -16.292], [-2.325, -1.005, -16.341], [-7.05, -3.243, -16.229], [-4.505, -2.177, -15.794], [-2.736, 3.545, -15.603], [-4.296, 6.21, -15.528], [-1.336, 1.143, -15.495], [-7.852, 1.114, -15.523], [-5.598, -0.005, -15.198], [-8.907, -4.169, -15.03], [-10.601, -1.671, -15.411], [-7.336, 3.494, -15.142], [-12.4, 0.628, -14.046], [-9.944, 1.566, -13.622], [-2.449, 1.393, -12.976], [-4.366, 4.924, -13.032], [-4.414, -2.333, -13.024], [-8.54, -2.788, -12.712], [-6.795, 1.111, -12.809], [-6.579, 3.716, -12.106], [-6.27, -3.902, -11.942], [-4.492, 0.084, -11.935], [-0.387, -0.123, -11.901], [-2.246, 3.797, -11.854], [-8.857, -0.27, -11.894], [-6.421, -3.789, -9.297], [-6.507, 3.799, -9.398], [-4.355, 0.038, -9.258], [-2.194, 3.772, -9.213], [-12.97, 0.05, -9.272], [-8.663, -0.065, -9.253], [-10.807, 1.244, -8.401], [-4.298, -2.478, -8.425], [-8.632, -2.578, -8.417], [-6.534, 1.303, -8.438], [-4.37, 5.05, -8.422], [-2.156, 1.248, -8.409], [-10.865, 1.255, -5.757], [-4.346, -2.509, -5.757], [-8.692, -2.509, -5.757], [-6.519, 1.255, -5.757], [-4.346, 5.018, -5.757], [-2.173, 1.255, -5.757], [-8.692, 0.0, -4.877], [-6.519, 3.764, -4.877], [-6.519, -3.764, -4.877], [-4.346, 0.0, -4.877], [-10.865, -3.764, -4.877], [0.0, 0.0, -4.877], [-8.692, 0.0, -2.212], [-6.519, 3.764, -2.212], [-6.519, -3.764, -2.212], [-4.346, 0.0, -2.212], [-10.865, -3.764, -2.212], [0.0, 0.0, -2.212], [-10.865, 1.255, -1.332], [-4.346, -2.509, -1.332], [-8.692, -2.509, -1.332], [-6.519, 1.255, -1.332], [-4.346, 5.018, -1.332], [-2.173, 1.255, -1.332], [-10.865, 1.255, 1.332], [-4.346, -2.509, 1.332], [-8.692, -2.509, 1.332], [-6.519, 1.255, 1.332], [-4.346, 5.018, 1.332], [-2.173, 1.255, 1.332], [-8.692, 0.0, 2.212], [-6.519, 3.764, 2.212], [-6.519, -3.764, 2.212], [-4.346, 0.0, 2.212], [-10.865, -3.764, 2.212], [0.0, 0.0, 2.212], [-8.692, 0.0, 4.877], [-6.519, 3.764, 4.877], [-6.519, -3.764, 4.877], [-4.346, 0.0, 4.877], [-10.865, -3.764, 4.877], [0.0, 0.0, 4.877], [-10.865, 1.255, 5.757], [-4.346, -2.509, 5.757], [-8.692, -2.509, 5.757], [-6.519, 1.255, 5.757], [-4.346, 5.018, 5.757], [-2.173, 1.255, 5.757], [-11.033, 1.158, 8.413], [-4.338, -2.529, 8.408], [-8.687, -2.568, 8.412], [-6.459, 1.288, 8.406], [-4.335, 5.138, 8.445], [-2.046, 1.15, 8.438], [-8.69, 0.003, 9.068], [-6.503, -3.817, 9.254], [-10.873, -3.809, 9.244], [-13.038, -0.027, 9.556], [-4.337, -0.029, 9.32], [-6.515, 3.772, 9.342], [-8.528, -0.032, 11.64], [-6.477, -3.752, 11.88], [-2.154, 3.671, 11.882], [-4.413, -0.148, 11.967], [-6.665, 3.704, 11.995], [-2.114, 1.103, 12.634], [-4.354, 4.921, 12.678], [-10.649, 1.225, 12.727], [-8.647, -2.466, 12.744], [-6.54, 1.188, 12.908], [-4.453, -2.592, 13.139], [-12.816, -0.036, 13.632], [-9.775, 1.369, 15.078], [-2.558, 1.11, 15.084], [-8.045, -1.591, 15.066], [-4.373, 4.494, 15.142], [-7.272, 0.828, 15.422], [-5.673, -1.716, 15.607], [-8.576, 3.444, 15.626], [-2.13, 3.484, 15.744], [-1.086, -0.796, 15.956], [-11.581, 0.276, 16.197], [-4.78, 0.532, 16.244], [-6.172, 3.047, 16.231], [-3.246, -1.917, 16.351], [-10.127, -1.746, 16.412], [-8.635, -5.186, 16.514], [-7.963, 0.525, 17.778], [-6.556, -2.057, 17.852], [-9.449, 3.059, 17.864], [-1.463, 0.68, 18.008], [-4.346, 5.684, 17.962], [-2.914, 3.107, 17.97], [-10.332, 0.905, 18.678], [-5.32, 3.456, 18.612], [-8.919, -1.605, 18.646], [-3.922, 0.922, 18.653], [-7.539, -4.196, 18.689], [-2.438, -1.567, 18.737], [-11.291, -1.213, 19.581], [-6.302, 1.295, 19.45], [-9.873, -3.723, 19.556], [-4.869, -1.236, 19.492], [-8.397, -6.31, 19.646], [-7.735, 3.799, 19.48], [-9.533, 1.275, 21.01], [-4.483, 3.805, 20.981], [-8.088, -1.242, 20.986], [-3.038, 1.27, 21.021], [-6.678, -3.746, 21.031], [-1.586, -1.226, 21.084], [-7.122, 0.918, 21.789], [-2.083, 3.417, 21.857], [-5.69, -1.593, 21.834], [-0.604, 0.916, 21.937], [-8.601, 3.441, 21.807], [-3.504, 5.917, 21.893], [-11.235, 0.542, 22.676], [-6.18, 3.07, 22.617], [-9.777, -1.95, 22.68], [-4.73, 0.549, 22.675], [-8.375, -4.454, 22.72], [-3.302, -1.958, 22.696], [-8.028, 0.606, 24.084], [-2.914, 3.032, 24.194], [-6.555, -1.971, 24.149], [-1.52, 0.496, 24.218], [-9.496, 3.044, 24.111], [-4.371, 5.595, 24.24], [-10.424, 0.927, 24.983], [-5.308, 3.422, 24.936], [-8.885, -1.52, 25.006], [-3.902, 0.875, 25.035], [-7.539, -4.093, 25.056], [-2.492, -1.662, 25.05]]}}], "notes_on_the_results": {"notes": ["in cell 1 the two interfaces together are rich in the semiconductor's anions, as the search could choose among a face's endings and add atoms; a real contact with fewer to draw on could have another barrier", "at electron barriers under 0.16 eV the Fermi level is inside r²SCAN's own conduction band, whose electrons may hold the barrier up", "the search could add or remove atoms at the chemical potentials given, as if from a reservoir, and the interface energy includes what that gained; had the two crystals been their only source, with pure elements left over, the same cells would give 1.20 J/m², or less if those elements reacted in turn", "the calculated gap is 0.2 to 0.4 eV narrower than the measured one"]}, "run_times": ["structure search with the learned potential PET-MAD, 2 runs (172 to 181 atoms): 983 to 1,103 s each on 16 vCPUs (AMD EPYC).", "r²SCAN relaxation in our DFT code, 2 runs (172 to 181 atoms): 302 to 406 s each on 60 vCPUs (Intel Xeon).", "r²SCAN single point in our DFT code (172 atoms): 488 s on 60 vCPUs (AMD EPYC).", "r²SCAN single point in our DFT code (181 atoms): 334 s on 60 vCPUs (AMD EPYC)."]}